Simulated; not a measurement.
{"formula": "C10H16", "space_group": "P-42_1c", "property": "Bader charges", "method": {"name": "r²SCAN+rVV10, with Bader's analysis of the density", "program": "our DFT code", "known_error": "In our tests on over 100 crystals, our DFT code's and VASP's mean charges of an element differed by 0.01 e in the median, and by about 0.3 e at most, in perchlorates, where our DFT code's match a calculation with all the electrons."}, "notes": ["A Bader charge is not an oxidation state: in a salt it's usually smaller, and in an alloy it also counts how the atoms share the space.", "Our own script averages the atoms' charges, and gives any maximum of the density on a bond between two like atoms of a non-metal or metalloid to those atoms.", "The remaining notes are on the crystal's structure and ground state.", "In a crystal of molecules, the gap in r²SCAN+rVV10 was typically 35 to 45% narrower than by G₀W₀ in our tests."], "values": {"mean_charges_e": {"C": 0.02, "H": -0.01}, "mean_basin_volumes_Å3": {"C": 7.7, "H": 6.6}}, "structure": {"cell": {"a": 6.528, "c": 8.593}, "sites": [["C", "4c", 0, 0, 0.2059], ["C", "8e", 0.0326, 0.1891, 0.1032], ["C", "8e", 0.1557, 0.7782, 0.9992], ["H", "8e", 0.023, 0.133, 0.7183], ["H", "8e", 0.0554, 0.3246, 0.1767], ["H", "8e", 0.1334, 0.6422, 0.926], ["H", "8e", 0.2084, 0.2501, 0.4292]], "relaxed_in": "r²SCAN+rVV10", "starting_structure": "a measured one from the Crystallography Open Database"}, "ground_state": {"method": "r²SCAN+rVV10", "program": "our DFT code", "energy_above_hull_meV_per_atom": 47, "magnetic_order": "none"}, "run_times": {"this_property": ["Our DFT code, r²SCAN+rVV10 single point with Bader charges (52 atoms, 96 k-points): 12 s on 16 vCPUs (AMD EPYC)."]}}